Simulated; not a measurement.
{"formula": "Pb2ZrTiO6", "space_group": "R3m", "property": "point defect", "of": {"defect": "Sb on Ti's site"}, "method": {"name": "HSE06 supercell at one k-point, with the atoms relaxed from where r²SCAN left them after a search in PBEsol, and corrected for its size, with r²SCAN's changes of energy in a larger supercell of 130 atoms", "program": "VASP 6.6.1, with our DFT code for the band gap and the permittivities, and pydefect 0.10.1 for the correction", "known_error": "Twenty donors' levels were 0.13 eV from measured ones on average, but the eight deeper than 0.1 eV were 0.3 off and the worst 1.2; those tests had no larger supercell and no relaxation in the hybrid. This method failed a later check on impurities of many sorts, though it would have passed without the cases in Ge. It missed 11 of 52 measured levels, and we allowed at most a fifth. With each missed one put at a band edge, it was off by 17% of the gap on average, and a guess of mid-gap by 24%. That leaves out 54 more, which it hadn't settled or hadn't been run for. Of the 33 in hosts other than Ge it missed 2, and was off by 9%, against that guess's 24%."}, "notes": ["Charges from +1 to −1 were calculated, in a supercell of 60 atoms whose images lie 10.0 Å apart. There, at one mean-value k-point, away from Γ, VASP relaxed 14 defect structures with PBEsol, and then, with r²SCAN, the best at each charge that the defect held. A relaxation stops, often at its first step in the second functional, once it is predicted to gain under 4 meV more in the first or 8 meV in the second, and that gain is counted. One that runs out of steps may have up to 50 meV left. The size correction (after Kumagai and Oba) uses a static permittivity of 30 to 171 by axis.", "Only the nearest neighbours are listed, so longer bonds may be left out.", "In such a compound of Pb and Ti, HSE06's gap may be too wide as well as too narrow, and the levels' depths err with it.", "The remaining notes are on the crystal's structure and ground state.", "In a wide-gap oxide of Ti, V, Nb, Ta, Mo or W, the gap in r²SCAN is typically 0 to 15% below the measured edge of absorption, by our tests."], "caution": "Some of these results are doubtful; see the notes after them.", "structure": {"cell": {"a": 5.735, "c": 14.245}, "sites": [["Pb", "3a", 0, 0, 0], ["Pb", "3a", 0, 0, 0.4975], ["Zr", "3a", 0, 0, 0.7296], ["Ti", "3a", 0, 0, 0.2297], ["O", "9b", 0.1667, 0.8333, 0.2936], ["O", "9b", 0.1768, 0.8232, 0.7987]], "relaxed_in": "r²SCAN", "starting_structure": "a calculated one from the Materials Project"}, "values": {"host_band_gap_eV": 3.9, "stable_charges": null, "transition_levels": [{"charges": "+1/0", "above_valence_band_eV": 3.21, "below_conduction_band_eV": 0.69}, {"charges": "0/-1", "above_valence_band_eV": null, "below_conduction_band_eV": null}], "capture_of_a_carrier": {"charge_before": 0, "captures": "hole", "zero_phonon_line_eV": 3.21, "relaxation_energy_eV": 0.77, "mean_phonon_energy_meV": 79, "huang_rhys_factor": null, "classical_barrier_to_nonradiative_capture_eV": 1.93, "emission_peak_if_radiative_eV": 2.44, "emission_width_at_300_K_eV": 0.61}}, "ground_state": {"method": "r²SCAN", "program": "our DFT code", "energy_above_hull_meV_per_atom": 31, "magnetic_order": "none"}, "notes_on_the_results": {"notes": ["VASP then relaxed the perfect cell and four of the defect's structures in HSE06, on the same lattice. The perfect cell's atoms moved by up to 0.03 Å, which gained 0.04 eV, and the defect's structures were given the same moves beforehand. The valence-band top is the perfect cell's highest level, moved by r²SCAN's step from its k-point to the true top. The gap of 3.90 eV is HSE06's by our DFT code on r²SCAN's structure, plus the 0.02 eV by which relaxing widened it at the cell's k-point. These values leave out spin–orbit coupling, which narrows the ground state's gap by 0.04 eV.", "The study in r²SCAN has these doubts. At a charge of −1, but for the move of the conduction-band bottom to HSE06's, electrons are bound hardly more deeply than in the perfect crystal, if at all, and may lie on the host. So that charge isn't counted. The charge 0 misses being stable by 0.20 eV. But its electron is taken to move with the conduction-band bottom from r²SCAN to HSE06, which adds 0.46 eV, while those at −1 aren't, in much the same structure. So it may be stable, and its energy and levels aren't settled. Whether a charge more negative than 0 is stable isn't known, since that turns on an energy that this method can't give. The hybrid started only from its structures, so a level beside a charge of −1 isn't settled here either.", "With r²SCAN, VASP also relaxed the states that are stable or nearly so in a larger supercell, of 130 atoms whose images lie 12.8 Å apart, and corrected them likewise. That changed their energies by +0.03 eV at +1, −0.02 eV at 0 and −0.11 eV at −1. HSE06 wasn't run in that cell, and its energies at those charges are given the same changes.", "As the Fermi level rises through the gap, the defect's charge seems to go from +1 to 0, then −1. (+1/0) lies 3.21 eV above the valence-band top and 0.69 eV below the conduction-band bottom. (0/−1) isn't settled, and came out 3.28 eV above the valence-band top and 0.62 eV below the conduction-band bottom.", "Counting from the valence-band top, the study from r²SCAN's energies, in HSE06's gap of 3.88 eV on r²SCAN's structure, has (+1/−1) at 3.23 eV. Not all of that study's levels are settled.", "At a charge of +1, it has 6 O at 1.96 to 2.00 Å, where Ti had 6 O at 1.88 to 2.10 Å. At a charge of 0, with one unpaired electron and 91% of the atoms' spin on one Ti, it has 6 O at 1.95 to 2.00 Å, where Ti had 6 O at 1.88 to 2.10 Å. At a charge of −1, it has 6 O at 2.07 to 2.38 Å, where Ti had 6 O at 1.88 to 2.10 Å.", "The defect's own relaxation in HSE06 gained 0.03 eV at +1, 0.04 eV at 0 and 0.06 eV at −1.", "At a charge of 0 the defect can capture a hole from the valence-band top, which frees 3.21 eV. The atoms then move, by 3.4 amu^½ Å in mass-weighted distance, and give 0.77 eV to phonons, so the emission peaks at 2.44 eV. Of that relaxation, 0.09 eV is the correction for the cell's size, mostly for the ions' polarisation beyond it. The motion and its forces are only those within the cell. By the forces that set off that motion, the phonons' mean energy is 79 meV, and so the Huang–Rhys factor is 9.7. That makes the band 0.58 eV wide at half its height in the cold, and 0.61 eV at 300 K. The two states' parabolas cross 1.9 eV up, which is the classical barrier to capture without light. Any error in HSE06's gap passes into these energies. Stiff modes rule the phonons' mean energy, and far softer ones the atoms' motion, so that Huang–Rhys factor can't be trusted. In our one test, HSE06 put the emission of C in GaN 0.6 eV too low.", "This defect has no settled list of stable charges in r²SCAN, HSE06 or DD-RSH-CAM, so the functionals aren't compared on those, or on whether it has donor or acceptor levels. The one level that can be compared is (+1/0): HSE06 and DD-RSH-CAM put it 82% and 69% of the way up their gaps, and differ by 13% of the gap. Levels that aren't settled in r²SCAN, HSE06 or DD-RSH-CAM are left out of this comparison, and the functionals may differ more on those. These results aren't independent: each hybrid starts from r²SCAN's structures and spins and tries no other charge, and r²SCAN takes HSE06's band edges.", "The remaining notes are on the crystal's structure and ground state.", "Another structure of this formula, one from the Materials Project in space group P4mm, lies 10 meV per atom below the crystal."]}, "run_times": {"this_property": ["Our DFT code, r²SCAN single point (10 atoms, 4×4×4 k-mesh): 6 s on 4 vCPUs (AMD EPYC).", "Our DFT code, HSE06 single point with band energies (10 atoms, 50 k-points, bands at 3 k-points): 34 s on 16 vCPUs (AMD EPYC).", "Our DFT code, r²SCAN single point with band energies (10 atoms, 5×5×5 k-mesh, bands at 4 k-points): 7 s on 4 vCPUs (AMD EPYC).", "Our DFT code, r²SCAN DFPT Γ-point phonons, permittivity and Born charges with their ground state (10 atoms, 4×4×4 k-mesh, further k-points of its own for the field's response): 17 s on 16 vCPUs (AMD EPYC).", "Our DFT code, r²SCAN DFPT Γ-point phonons with their ground state (10 atoms, 320 k-points): 36 s on 16 vCPUs (AMD EPYC).", "pydefect, finite-size charge corrections, 25 runs: 2 to 3 s each on 4 vCPUs, summing to 55 s.", "Its runs, timed or not, include those on the perfect crystal, and the semilocal search for the defect's structures."]}}